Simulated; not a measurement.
{"formula": "Sr3Bi2V3O14", "space_group": "P-1", "property": "electric field gradients and quadrupole couplings", "method": {"name": "r²SCAN", "program": "dft", "known_error": "In our tests on 74 crystals, 83 quadrupole couplings of various elements lay typically 10% from the measured ones, and within 25% four times in five, though small ones can be far off."}, "notes": ["The gradients are for atoms at rest. Vzz is the tensor's principal value of largest size. A coupling is the size of eQVzz/h, for the isotope's tabulated quadrupole moment Q (Stone, IAEA, INDC(NDS)-0833, 2021, and for Bi arXiv:2503.19488). A site's number counts its element's sites in the structure's order. The gradients are calculated with harder PAW data than usual, which can change the gradients at elements other than Bi by about a tenth.", "Spin–orbit coupling is left out, which can move the gradients at and beside Bi. In our tests it moved some heavy elements' by next to nothing, and Bi's in Bi₂Se₃ by over half."], "caution": "Some of these results are doubtful; see the notes after them.", "structure": {"cell": {"a": 7.039, "b": 7.122, "c": 13.819, "alpha": 96.7, "beta": 97.23, "gamma": 108.57}, "sites": [["Sr", "2i", 0.2483, 0.2082, 0.4566], ["Sr", "2i", 0.26, 0.6586, 0.6821], ["Sr", "2i", 0.2547, 0.0888, 0.9412], ["Bi", "2i", 0.2467, 0.9055, 0.2005], ["Bi", "2i", 0.2449, 0.379, 0.1828], ["V", "2i", 0.1987, 0.6616, 0.4177], ["V", "2i", 0.2624, 0.6136, 0.9422], ["V", "2i", 0.2611, 0.1516, 0.7058], ["O", "2i", 0.0258, 0.3422, 0.5536], ["O", "2i", 0.0883, 0.1897, 0.7778], ["O", "2i", 0.1298, 0.0782, 0.1033], ["O", "2i", 0.1546, 0.4016, 0.9876], ["O", "2i", 0.1092, 0.6737, 0.8514], ["O", "2i", 0.1335, 0.4396, 0.3343], ["O", "2i", 0.147, -0.0106, 0.6003], ["O", "2i", 0.2942, 0.8724, 0.364], ["O", "2i", 0.349, 0.818, 0.0361], ["O", "2i", 0.3517, 0.2017, 0.2781], ["O", "2i", 0.3685, 0.6561, 0.5156], ["O", "2i", 0.3993, 0.0357, 0.7771], ["O", "2i", 0.416, 0.3726, 0.6842], ["O", "2i", 0.4727, 0.6069, 0.8944]], "relaxed_in": "r²SCAN", "starting_structure": "a calculated one from the Materials Project"}, "values": {"sites": {"Sr1": {"Vzz_1e21_V_per_m2": -7.61, "asymmetry": 0.19, "isotope": "87Sr", "quadrupole_coupling_size_MHz": 56.1, "highest_NQR_line_MHz": 9.32}, "Sr2": {"Vzz_1e21_V_per_m2": 7.65, "asymmetry": 0.42, "isotope": "87Sr", "quadrupole_coupling_size_MHz": 56.4, "highest_NQR_line_MHz": 9.27}, "Sr3": {"Vzz_1e21_V_per_m2": 5.74, "asymmetry": 0.85, "isotope": "87Sr", "quadrupole_coupling_size_MHz": 42.4, "highest_NQR_line_MHz": 6.63}, "Bi1": {"Vzz_1e21_V_per_m2": -49.0, "asymmetry": 0.72, "Vzz_axis": "at 22° to its shortest bond (to O)", "isotope": "209Bi", "quadrupole_coupling_size_MHz": 500, "highest_NQR_line_MHz": 79.7}, "Bi2": {"Vzz_1e21_V_per_m2": -56.1, "asymmetry": 0.52, "Vzz_axis": "along b", "isotope": "209Bi", "quadrupole_coupling_size_MHz": 573, "highest_NQR_line_MHz": 93.4}, "V1": {"Vzz_1e21_V_per_m2": 3.45, "asymmetry": 0.96, "isotope": "51V", "quadrupole_coupling_size_MHz": 4.34, "highest_NQR_line_MHz": 0.838}, "V2": {"Vzz_1e21_V_per_m2": -4.08, "asymmetry": 0.24, "isotope": "51V", "quadrupole_coupling_size_MHz": 5.13, "highest_NQR_line_MHz": 1.09}, "V3": {"Vzz_1e21_V_per_m2": 3.12, "asymmetry": 0.74, "isotope": "51V", "quadrupole_coupling_size_MHz": 3.93, "highest_NQR_line_MHz": 0.792}, "O1": {"Vzz_1e21_V_per_m2": 1.51, "asymmetry": 0.74, "isotope": "17O", "quadrupole_coupling_size_MHz": 0.938, "highest_NQR_line_MHz": 0.259}, "O2": {"Vzz_1e21_V_per_m2": 4.63, "asymmetry": 0.26, "isotope": "17O", "quadrupole_coupling_size_MHz": 2.86, "highest_NQR_line_MHz": 0.848}, "O3": {"Vzz_1e21_V_per_m2": 10.3, "asymmetry": 0.48, "isotope": "17O", "quadrupole_coupling_size_MHz": 6.4, "highest_NQR_line_MHz": 1.84}, "O4": {"Vzz_1e21_V_per_m2": 2.66, "asymmetry": 0.93, "isotope": "17O", "quadrupole_coupling_size_MHz": 1.65, "highest_NQR_line_MHz": 0.44}, "O5": {"Vzz_1e21_V_per_m2": 3.21, "asymmetry": 0.37, "isotope": "17O", "quadrupole_coupling_size_MHz": 1.99, "highest_NQR_line_MHz": 0.581}, "O6": {"Vzz_1e21_V_per_m2": -4.21, "asymmetry": 1.0, "isotope": "17O", "quadrupole_coupling_size_MHz": 2.6, "highest_NQR_line_MHz": 0.689}, "O7": {"Vzz_1e21_V_per_m2": -0.63, "asymmetry": 0.26, "isotope": "17O", "quadrupole_coupling_size_MHz": 0.393, "highest_NQR_line_MHz": 0.116}, "O8": {"Vzz_1e21_V_per_m2": 5.84, "asymmetry": 0.78, "isotope": "17O", "quadrupole_coupling_size_MHz": 3.61, "highest_NQR_line_MHz": 0.992}, "O9": {"Vzz_1e21_V_per_m2": 3.07, "asymmetry": 0.53, "isotope": "17O", "quadrupole_coupling_size_MHz": 1.9, "highest_NQR_line_MHz": 0.543}, "O10": {"Vzz_1e21_V_per_m2": 9.07, "asymmetry": 0.47, "isotope": "17O", "quadrupole_coupling_size_MHz": 5.62, "highest_NQR_line_MHz": 1.62}, "O11": {"Vzz_1e21_V_per_m2": -1.79, "asymmetry": 0.7, "isotope": "17O", "quadrupole_coupling_size_MHz": 1.11, "highest_NQR_line_MHz": 0.308}, "O12": {"Vzz_1e21_V_per_m2": 4.21, "asymmetry": 0.67, "isotope": "17O", "quadrupole_coupling_size_MHz": 2.6, "highest_NQR_line_MHz": 0.727}, "O13": {"Vzz_1e21_V_per_m2": 2.56, "asymmetry": 0.76, "isotope": "17O", "quadrupole_coupling_size_MHz": 1.59, "highest_NQR_line_MHz": 0.436}, "O14": {"Vzz_1e21_V_per_m2": 4.1, "asymmetry": 0.31, "isotope": "17O", "quadrupole_coupling_size_MHz": 2.54, "highest_NQR_line_MHz": 0.747}}}, "ground_state": {"method": "r²SCAN", "program": "dft", "energy_above_hull_meV_per_atom": 50, "magnetic_order": "none"}, "notes_on_the_results": {"notes": ["By Löwdin's projections, Bi1's p orbital along the axis of Vzz holds 0.63 electrons, and the two across it 0.50 each on average; Bi2's p orbital along the axis of Vzz holds 0.65 electrons, and the two across it 0.50 each on average. These counts move charge from anions to cations, so they compare only between sites with like neighbours, and to about 0.03 electron. In our tests an imbalance of under 0.2 electron followed the gradient poorly.", "At Sr1, Sr2, Sr3, V1, V2, V3, O1, O2, O3, O4, O5, O6, O7, O8, O9, O10, O11, O12, O13 and O14, a coarser mesh of k-points may change the gradient by up to a quarter, or by 0.04 × 10²¹ V/m² where it is small.", "Where the asymmetry is near 1, Vzz's sign and axis say little.", "The remaining notes are on the crystal's structure and ground state.", "The crystal's relaxation moved far from the starting structure.", "The ground state's Fermi level lies about 0.2 eV below a gap of about 2.9 eV, with 2 holes between them for every 44 atoms. A functional without exact exchange, or a high symmetry, can spread out a carrier that the real crystal traps."]}, "run_times": {"this_property": ["r²SCAN single point with electric field gradients, 2 runs (44 atoms, 800 eV cutoff): 6.2 min (96 k-points) and 7.3 min (192 k-points) on 16 vCPUs (Intel Xeon).", "r²SCAN single point (44 atoms, 168 k-points): 3.4 min on 16 vCPUs (Intel Xeon).", "Together these used 4.5 vCPU-hours."]}}